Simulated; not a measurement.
{"formula": "Ag3ZnAl4", "space_group": "Immm", "property": "Bader charges", "method": {"name": "r²SCAN, with Bader's analysis of the density", "program": "our DFT code", "known_error": "In our tests on over 100 crystals, our DFT code's and VASP's mean charges of an element differed by 0.01 e in the median, and by about 0.3 e at most, in perchlorates, where our DFT code's match a calculation with all the electrons."}, "notes": ["Sites are numbered by element in the order of the structure's list, and are given only where an element's atoms differ by 0.05 e or more.", "A Bader charge is not an oxidation state: in a salt it's usually smaller, and in an alloy it also counts how the atoms share the space.", "Our own script averages the atoms' charges, and gives any maximum of the density on a bond between two like atoms of a non-metal or metalloid to those atoms.", "Electrons between the atoms, as in an electride, count as an atom's unless the density has a maximum there."], "values": {"mean_charges_e": {"Ag": -1.28, "Zn": 0.21, "Al": 0.91}, "charges_of_unlike_sites_e": {"Ag1": -0.88, "Ag2": -1.47}, "mean_basin_volumes_Å3": {"Ag": 23.3, "Zn": 15.8, "Al": 12.9}}, "structure": {"cell": {"a": 2.901, "b": 7.245, "c": 13.056}, "sites": [["Ag", "2a", 0, 0, 0], ["Ag", "4j", 0.5, 0, 0.3331], ["Zn", "2c", 0.5, 0.5, 0], ["Al", "8l", 0, 0.3119, 0.3451]], "relaxed_in": "r²SCAN", "starting_structure": "a calculated one from the Alexandria database"}, "ground_state": {"method": "r²SCAN", "program": "our DFT code", "energy_above_hull_meV_per_atom": 83, "magnetic_order": "none"}, "run_times": {"this_property": ["Our DFT code, r²SCAN single point with Bader charges (8 atoms, 640 k-points): 22 s on 4 vCPUs (AMD EPYC)."]}}